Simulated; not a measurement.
{"formula": "C18H20", "space_group": "P-1", "property": "orbital make-up of the electronic states", "method": {"name": "r²SCAN+rVV10, with Löwdin's projections of the states", "program": "our DFT code", "known_error": "In our tests on 61 crystals, our DFT code and VASP agreed within 0.05 eV on a centre and 1 point on a share nine times in ten, but another choice of orbitals often changes a share by 10 to 60% of itself, and typically moves a centre by 0.1 eV, or by 0.3 for an early metal's d and 0.7 for a metal's p."}, "notes": ["Our DFT code projects the states on free atoms' orbitals, made orthogonal by Löwdin's method, and our own script averages over energy, so counts and shares are approximate.", "A shell's centre is the mean energy of the middle 80% of its filled states, over all its element's atoms, and its marks are the means around their 10% and 90% points. Its count includes its share of the bonds, so a formally empty shell has one too.", "Energies are from the valence-band top, and states are counted down to −12 eV, or −17 for C 2p. A shell may have gaps between its marks, so its centre is a mean and needn't be a level. Weight in a distant band can pull a mark far out, and the centre too.", "The shares of the highest filled and the lowest empty state are means over any states that are degenerate with them. Those within 0.3 eV can differ, since a flatter band nearby can outweigh that state.", "The rest of the states lies in shells that aren't named, such as most elements' outer s, or in no orbital, as between the atoms.", "The remaining notes are on the crystal's structure and ground state.", "In a crystal of molecules, the gap in r²SCAN+rVV10 was typically 35 to 45% narrower than by G₀W₀ in our tests."], "values": {"filled_shells": {"C 2p": {"electrons_per_atom": 3.1, "centre_eV": -4.45, "lower_mark_eV": -10.6, "upper_mark_eV": -0.8}, "H 1s": {"electrons_per_atom": 0.7, "centre_eV": -5.04, "lower_mark_eV": -10.4, "upper_mark_eV": -2.2}}, "shares_within_0.3_eV_of_the_valence_band_top_percent": {"C 2p": 97, "H 1s": 2, "the rest": 2}, "shares_within_0.3_eV_of_the_conduction_band_bottom_percent": {"C 2p": 89, "H 1s": 2, "the rest": 9}, "shares_of_the_highest_filled_state_percent": {"C 2p": 97, "H 1s": 2, "the rest": 1}, "shares_of_the_lowest_empty_state_percent": {"C 2p": 89, "H 1s": 2, "the rest": 9}}, "structure": {"cell": {"a": 7.933, "b": 8.192, "c": 10.919, "alpha": 68.83, "beta": 78.11, "gamma": 80.52}, "sites": [["C", "2i", 0.0122, 0.2739, 0.1173], ["C", "2i", 0.0174, 0.6645, 0.3423], ["C", "2i", 0.0402, 0.9749, 0.2565], ["C", "2i", 0.0965, 0.1989, 0.3463], ["C", "2i", 0.1152, 0.9968, 0.792], ["C", "2i", 0.1063, 0.8059, 0.3253], ["C", "2i", 0.1191, 0.1447, 0.2229], ["C", "2i", 0.1366, 0.3083, 0.7078], ["C", "2i", 0.1636, 0.8026, 0.8612], ["C", "2i", 0.2044, 0.1383, 0.7746], ["C", "2i", 0.2201, 0.7702, 0.9948], ["C", "2i", 0.3044, 0.7236, 0.7739], ["C", "2i", 0.3118, 0.1299, 0.1664], ["C", "2i", 0.3583, 0.8158, 0.6397], ["C", "2i", 0.3807, 0.5519, 0.8274], ["C", "2i", 0.4429, 0.4313, 0.3842], ["C", "2i", 0.4825, 0.7392, 0.5612], ["C", "2i", 0.5061, 0.4754, 0.7496], ["H", "2i", 0.006, 0.5928, 0.8789], ["H", "2i", 0.0397, 0.7759, 0.6151], ["H", "2i", 0.0806, 0.2794, 0.0181], ["H", "2i", 0.0689, 0.5318, 0.3936], ["H", "2i", 0.1241, 0.8362, 0.053], ["H", "2i", 0.1603, 0.3177, 0.3215], ["H", "2i", 0.1556, 0.0956, 0.4258], ["H", "2i", 0.2035, 0.4199, 0.6954], ["H", "2i", 0.2265, 0.7841, 0.3645], ["H", "2i", 0.2328, 0.6304, 0.0536], ["H", "2i", 0.3247, 0.1176, 0.8134], ["H", "2i", 0.302, 0.9493, 0.5956], ["H", "2i", 0.334, 0.0877, 0.0796], ["H", "2i", 0.345, 0.8201, 0.9799], ["H", "2i", 0.3415, 0.4758, 0.931], ["H", "2i", 0.3638, 0.2565, 0.1375], ["H", "2i", 0.3858, 0.0358, 0.241], ["H", "2i", 0.3466, 0.4902, 0.446], ["H", "2i", 0.4358, 0.6575, 0.2062], ["H", "2i", 0.4778, 0.1868, 0.543]], "relaxed_in": "r²SCAN+rVV10", "starting_structure": "a measured one from the Crystallography Open Database"}, "ground_state": {"method": "r²SCAN+rVV10", "program": "our DFT code", "energy_above_hull_meV_per_atom": 107, "magnetic_order": "none"}, "notes_on_the_results": {"notes": ["The remaining notes are on the crystal's structure and ground state.", "Its volume ends 8% smaller than in the measured structure from which it began. The calculation leaves out thermal and zero-point expansion."]}, "run_times": {"this_property": ["Our DFT code, r²SCAN+rVV10 single point with density of states (76 atoms, 48 k-points, 336-point k-mesh for the density of states): 6.5 min on 16 vCPUs (Intel Xeon)."]}}